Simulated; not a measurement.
{"formula": "Sr2HoRuO6", "space_group": "P2_1/c", "property": "magnetic ordering temperature, exchange couplings and magnons", "method": {"name": "r²SCAN linear response, with a classical Monte Carlo", "program": "Our DFT code and UppASD 6.0.2", "known_error": "On insulators it came within a fifth of the measured ordering temperature for 10 of 16 in our first test, but within a quarter for only 3 of 11 in a second, where it gave 0.5 to 5 times the measured one."}, "notes": ["The spins are turned slightly, with all the electrons free to relax, and the energy is mapped on E = −Σ J e·e over pairs of unit vectors, so a positive J favours parallel spins.", "The response is on a k-mesh of 64 points, with 212 empty bands and a smearing of 0.05 eV.", "The model leaves out anisotropy, which can hold a collinear order against a small gain.", "The Curie–Weiss temperature is much rougher than an ordering temperature, and can have the wrong sign where couplings compete.", "A coupling's neighbours are the number of such pairs that an atom of its first site has, on average.", "With the same couplings, quantum spins S would have mean-field and Curie–Weiss temperatures (S + 1)/S times as large as these classical ones.", "An element's sites are numbered as they come in the structure.", "The remaining notes are on the crystal's structure and ground state.", "Ho is calculated as trivalent, with its 4f electrons held in the core, so their moment and levels are left out. Its PAW file is pslibrary's, regenerated with an added f projector that was set by agreement with VASP.", "r²SCAN can choose the wrong magnetic order, or give one to a crystal that really has none."], "caution": "Some of these results are doubtful; see the notes after them.", "values": {"neel_temperature_without_4f_moments_K": null, "mean_field_temperature_without_4f_moments_K": null, "curie_weiss_temperature_without_4f_moments_K": -209, "model_keeps_the_order": false, "magnon_bandwidth_meV": null, "mean_spins_with_what_they_induce_μB": {"Ru": 2.91}, "chief_couplings": [{"pair": "Ru–Ru", "distance_Å": 5.76, "neighbours": 6, "spins": "67% opposed", "J_meV": -4.5}, {"pair": "Ru–Ru", "distance_Å": 5.78, "neighbours": 2, "spins": "parallel", "J_meV": -6.22}, {"pair": "Ru–Ru", "distance_Å": 5.78, "neighbours": 4, "spins": "opposed", "J_meV": -3.79}, {"pair": "Ru–Ru", "distance_Å": 8.16, "neighbours": 6, "spins": "parallel", "J_meV": {"from": 0.1, "to": 0.15}}]}, "structure": {"cell": {"a": 5.757, "b": 5.79, "c": 9.953, "beta": 125.02}, "sites": [["Sr", "4e", 0.2579, 0.0323, 0.7508], ["Ho", "2a", 0, 0, 0], ["Ru", "2d", 0.5, 0, 0.5], ["O", "4e", 0.1955, 0.0161, 0.2659], ["O", "4e", 0.2687, 0.7015, 0.0366], ["O", "4e", 0.3392, 0.2303, 0.038]], "relaxed_in": "r²SCAN", "starting_structure": "a measured one from the Crystallography Open Database"}, "measured": ["The measured Weiss temperature is −20 K (quoted by Sharma et al., arXiv:2002.10985, 2020). The calculation holds the 4f electrons of Ho in the core, and so leaves out their moments.", "A measured Weiss temperature is the intercept of a fit, and depends on the range that is fitted and on the crystal field as well as on the exchange."], "ground_state": {"method": "r²SCAN", "program": "our DFT code", "energy_above_hull_meV_per_atom": 0, "magnetic_order_without_4f_moments": "antiferromagnetic"}, "notes_on_the_results": {"notes": ["These values belong to the calculated collinear order, which may well not be the real one, and another order would have others. With no atom moved, an order that alternates from cell to cell lies 0.7 meV per Ru lower than the order that the search found.", "In this calculation it is an insulator. The moments on O2 (0.11 μB) and O3 (0.10 μB) count as induced, and not as spins. The 4f spins of Ho are left out, since those electrons are held in the core. So these results are for the other spins alone. In the real crystal the 4f spins couple to those, which can change the order, its temperature and its magnons, most where the other spins' own couplings are weak.", "All of one atom's couplings add up to: Ru +12.4 meV. In such a sum each counts as positive where it favours this order. The model fades them out between 7 and 14 Å, and each sum is of the faded ones, though the chief couplings are given whole. In the model, parallel spins lie 33 meV per spin above this order, with the structure held.", "Cooled in UppASD, the model ends in another collinear order, 5.0 meV per spin below this order. That gain is 44.7% of the cooled state's energy. In that state the Ru–Ru pairs at 5.76 Å that are parallel in this order have a mean cosine of −1.00, and the Ru–Ru pairs at 5.78 Å that are parallel in this order have a mean cosine of −1.00.", "In a classical Monte Carlo (UppASD) the cooled state orders at 41 K, against 87 K in mean field. Since that state isn't the collinear order that was calculated, neither of its temperatures is given as a value. Couplings from small turns may not hold so far from the calculated order, so they suggest only that turning some spins would lower it.", "In our tests this response put near neighbours' couplings up to about 4 meV too far in favour of the order that it started from. With couplings as weak as these, that can decide whether the order is stable, and raise its temperature and its magnons' energies and speeds.", "The remaining notes are on the crystal's structure and ground state.", "Without a U, the gap in r²SCAN of a compound with moments on an open d shell can be several times too narrow.", "The ground state leaves out spin–orbit coupling, which is strong on Ru, and can change or remove the moments, and with them the order and any gap."]}, "run_times": {"this_property": ["Our DFT code, r²SCAN single point (20 atoms, 60 k-points, spin-polarised, light settings): 13 s on 16 vCPUs (AMD EPYC).", "Our DFT code, r²SCAN single point with exchange couplings (20 atoms, 64 k-points, spin-polarised): 3.2 min on 16 vCPUs (AMD EPYC).", "UppASD, classical Heisenberg Monte Carlo temperature scan with the model's ground state (2 spins and 78 couplings per cell, supercells of some thousands of spins): 37 s on 16 vCPUs (AMD EPYC).", "Together these used 65 vCPU-minutes."]}}